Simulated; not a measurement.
{"formula": "NiScAlO4", "space_group": "Imma", "property": "electronic permittivity and Born charges", "method": {"name": "HSE06 perturbation theory, with the ions held, on the structure from r²SCAN+U (U = 2.4 eV on Ni), in its magnetic order", "program": "dft", "known_error": "In our tests of HSE06 on 15 magnetic insulators, beside four in which it gave no value or didn't finish, the electronic permittivity was typically 6% from the measured one, and no crystal's mean error was much over 10%, except in two compounds of Eu, whose values were 20 and 51% too high."}, "notes": ["The indices and the reflectance, at normal incidence, hold well below the gap and above the vibrations, and the polarisability is by Clausius and Mossotti's relation. A single permittivity is a mean over directions, and the single index and the reflectance follow from the mean electronic permittivity. The principal indices are listed lowest first, and the birefringence is their spread.", "Tensors have x along a and y in the plane of a and b, and a Born tensor is that of the atom at its site's listed position, with a row for each direction of the field. An element's sites are numbered in the structure's order.", "The structure's stability wasn't tested in HSE06.", "The remaining notes are on the crystal's structure and ground state.", "In our tests on oxides of divalent Mn or Ni, the gap in r²SCAN with a U was mostly too narrow, by up to 1.8 eV.", "r²SCAN+U can choose the wrong magnetic order, or give one to a crystal that really has none."], "structure": {"cell": {"a": 5.846, "b": 6.02, "c": 8.288}, "sites": [["Ni", "4c", 0.25, 0.25, 0.25], ["Sc", "4a", 0, 0, 0], ["Al", "4e", 0, 0.25, 0.626], ["O", "8h", 0, 0.0015, 0.7474], ["O", "8i", 0.2487, 0.25, 0.999]], "relaxed_in": "r²SCAN+U (U = 2.4 eV on Ni)", "starting_structure": "a calculated one from the Alexandria database"}, "values": {"electronic_permittivity": 3.73, "refractive_index": 1.93, "principal_refractive_indices": [1.914, 1.935, 1.947], "birefringence": 0.032, "reflectance_below_the_gap": 0.101, "electronic_polarisability_Å3_per_formula_unit": 8.3, "electronic_permittivity_tensor": [[3.67, 0, 0], [0, 3.79, 0], [0, 0, 3.75]], "born_charges_e": [{"site": "Ni", "mean": 1.84, "tensor": [[1.91, 0, 0.05], [0, 1.91, 0], [0.07, 0, 1.7]]}, {"site": "Sc", "mean": 3.67, "tensor": [[3.26, 0, 0], [0, 3.92, 0.35], [0, 0.36, 3.83]]}, {"site": "Al", "mean": 3.09, "tensor": [[3.12, 0, 0], [0, 3.07, 0], [0, 0, 3.08]]}, {"site": "O1", "mean": -2.11, "tensor": [[-1.79, 0, 0], [0, -2.26, 0.29], [0, 0.17, -2.26]]}, {"site": "O2", "mean": -2.19, "tensor": [[-2.35, 0, 0.2], [0, -2.18, 0], [0.31, 0, -2.04]]}]}, "ground_state": {"method": "r²SCAN+U", "program": "dft", "energy_above_hull_meV_per_atom": 55, "magnetic_order": "antiferromagnetic"}, "run_times": {"this_property": ["HSE06 single point (28 atoms, 8 k-points, spin-polarised): 63 s on 16 vCPUs (Intel Xeon).", "HSE06 DFPT permittivity and Born charges with their ground state (28 atoms, 8 k-points, further k-points of its own for the field's response, spin-polarised): 11 min on 16 vCPUs (Intel Xeon).", "Together these used 3.2 vCPU-hours."]}}